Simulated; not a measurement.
{"formula": "GdCl3", "space_group": "Cmcm", "property": "effective masses", "method": {"name": "r²SCAN+rVV10 without spin–orbit coupling or phonons, as the bare bands' conductivity masses, averaged over each edge's carriers at 300 K", "program": "The DFT code and BoltzTraP2 26.3.1"}, "notes": ["The layers lie in the ac plane.", "A carrier's mass is the harmonic mean over directions.", "The distance to the next band is the least at one k-point, among the states within 0.1 eV of the edge.", "A density-of-states mass is that of one band with both spins which would hold as many carriers.", "Spin–orbit coupling on its heavy atoms can change the masses markedly.", "The moments are held in their order, which a real crystal may have lost at 300 K. Another order, even of nearly the same energy, can halve or double a heavy mass.", "Values are capped at 50 mₑ. A heavier mass is only rough, and the interpolation's noise can make it far too light.", "Coordinates of k are in the reciprocal axes of the conventional cell.", "The remaining notes are on the crystal's structure and ground state.", "The gap of a halide in r²SCAN+rVV10 is typically 25 to 35% too narrow, by our tests.", "r²SCAN+rVV10 can choose the wrong magnetic order, or give one to a crystal that really has none."], "caution": "Some of these results are doubtful; see the notes after them.", "values": {"electron_mass_mₑ": "over 50", "electron_masses_by_direction_mₑ": {"along a": 32, "along c": "over 50", "along b": "over 50"}, "electron_mass_within_layers_mₑ": "over 50", "electron_density_of_states_mass_mₑ": 31, "effective_density_of_conduction_states_at_300_K_per_cm3": 4.3e+21, "conduction_bottom_at": "zone-boundary point k = (0.5, 0.5, 0.5)", "distance_to_the_next_conduction_band_of_its_spin_eV": 0.0, "distance_to_the_conduction_bottom_of_the_other_spin_eV": 0.32, "hole_mass_mₑ": 1.3, "hole_masses_by_direction_mₑ": {"along c": 0.55, "along a": 3.6, "along b": 4.1}, "hole_mass_within_layers_mₑ": 0.96, "hole_density_of_states_mass_mₑ": 1.6, "effective_density_of_valence_states_at_300_K_per_cm3": 5.3e+19, "valence_top_at": "Γ", "distance_to_the_next_valence_band_of_its_spin_eV": 0.14, "distance_to_the_valence_top_of_the_other_spin_eV": 0.01}, "structure": {"cell": {"a": 3.865, "b": 11.682, "c": 8.512}, "sites": [["Gd", "4c", 0, 0.2434, 0.25], ["Cl", "4c", 0, 0.5829, 0.25], ["Cl", "8f", 0, 0.1465, 0.5655]], "relaxed_in": "r²SCAN+rVV10", "starting_structure": "a calculated one from the Open Quantum Materials Database"}, "ground_state": {"method": "r²SCAN+rVV10", "program": "dft", "energy_above_hull_meV_per_atom": 0, "magnetic_order": "ferromagnetic", "kind_of_order_is_decided_in_this_method": false}, "notes_on_the_results": {"notes": ["Electrons, whose edge lies at the zone-boundary point k = (0.5, 0.5, 0.5): 32.2 mₑ along a, 230 along c and 970 along b, with a harmonic mean of 82. Within the layers the mass runs from 32.2 mₑ along a to 230 along c, with a harmonic mean of 57, or 39.2 with the heavier counted as 50. Their density-of-states mass, that of one band with both spins which would hold as many carriers as all their valleys do, is 30.8 mₑ. Two bands of one spin meet at the edge, to within 5 meV. The other spin's edge lies about 0.32 eV higher.", "HSE06 puts the conduction bottom at zone-boundary point k = (0, 1, 0), so the electrons' masses may differ from these.", "The conduction bottom is probably gadolinium's empty 4f level, as it chiefly was in 161 of the 162 similar crystals with such heavy electrons whose edges we analysed. The electrons' masses then depend strongly on where that level falls, and in one repeat a second code's was nearly three times as heavy.", "The remaining notes are on the crystal's structure and ground state.", "The magnetic order is undecided, since the lowest states are too close to rank with confidence."], "on_the_method": {"known_error": "We have no test on magnets or on bands as narrow as its electrons', whose masses depend strongly on the functional, and whose real carriers often hop as small polarons."}}, "run_times": {"this_property": ["r²SCAN+rVV10 single point with band energies, 7 runs (8 atoms, 240 k-points, spin-polarised): from 6 s (bands at 62 k-points) to 24 s (bands at 242 k-points) on 16 vCPUs, summing to 2.2 min.", "BoltzTraP2, band interpolation and Boltzmann transport (8 atoms, 22 bands, 581 irreducible k-points): 33 s on 4 vCPUs (AMD EPYC).", "Together these used 38 vCPU-minutes."]}}